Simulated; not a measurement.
{"formula": "TiAgAl6", "space_group": "P-6m2", "property": "optical response and colour of a metal", "method": {"name": "r²SCAN", "program": "dft", "known_error": "In our tests on 21 metals, its reflectance near 633 nm missed the measured one by 4 percentage points in the median, but by 19 to 28 in copper, TiN and AuAl₂, and in an earlier test by 38 in VN."}, "notes": ["The spectrum is that of independent particles, without local fields or spin–orbit coupling. The free electrons' damping isn't calculated, but taken as 0.1 eV. The transitions between bands are smeared by 0.1 eV, and their lifetimes, which would smooth peaks and dips, are left out.", "A reflectance is a flat surface's at normal incidence, and the colour is that of its mirror reflection in daylight. They and ε are means over polarisations. The film is free-standing and has that mean ε, and the sunlight is AM1.5G. The sphere is far smaller than the wavelength, and a value for a range is a mean over photon energy. The dip is the lowest clear local minimum from 390 to 750 nm, and its place is only rough.", "The lowest plasmon is taken as the first energy at which ε₁ rises through zero with an ε₂ under 2, or under 5 if that zero is sharp. The strongest peak of energy loss can lie far higher. Over 8 eV ε₁ often grazes zero, so the plasmon can be many eV wide, and another zero could have counted. Its energy hasn't been tested against measurement."], "structure": {"cell": {"a": 5.54, "c": 4.894}, "sites": [["Ti", "1a", 0, 0, 0], ["Ag", "1d", "1/3", "2/3", 0.5], ["Al", "3j", 0.5007, 0.4993, 0], ["Al", "3k", 0.837, 0.163, 0.5]], "relaxed_in": "r²SCAN", "starting_structure": "a calculated one from the Open Quantum Materials Database"}, "values": {"unscreened_plasma_energy_of_free_electrons_eV": 5.31, "least_unscreened_plasma_energy_over_polarisations_eV": 4.22, "polarisation_of_plasmon_and_onset": "across c", "lowest_plasmon_eV": 16.04, "interband_onset_eV": null, "reflectance_percent": {"450 nm": 63, "550 nm": 66, "633 nm": 64, "650 nm": 65}, "permittivity_at_633_nm": {"ε1": -4.6, "ε2": 35}, "dip_in_reflectance": {"wavelength_nm": 460, "reflectance_percent": 63}, "interband_ε2": {"0.5 eV": 88, "0.75 eV": 53, "1 eV": 37, "1.25 eV": 59, "1.5 eV": 48, "2 eV": 35, "3 eV": 25, "5 eV": 5.0}, "plasmonic_quality_−ε1/ε2_at_633_nm": 0.13, "colour_CIELAB": {"L*": 85, "a*": -1, "b*": 2, "C*": 2}, "sunlight_absorbed_by_an_opaque_piece_percent": 32, "daylight_through_a_10_nm_film_percent": 12, "width_of_hyperbolic_range_eV": 0.0, "absorption_of_a_small_sphere_in_water_um2_per_um3": {"400 to 700 nm": 8.7, "700 to 1350 nm": 3.4}, "mean_interband_ε2_from_800_to_2500_nm": 53}, "ground_state": {"method": "r²SCAN", "program": "dft", "energy_above_hull_meV_per_atom": 114, "magnetic_order": "none"}, "notes_on_the_results": {"notes": ["The free electrons' plasma energy is 5.31 eV (5.8 across c and 4.2 along c). The plasmon is given for light polarised across c, where the crystal conducts best. That polarisation's ε₁ first rises through zero at 1.59 eV, but with an ε₂ of 30 that is too damped to count as a plasmon. The lowest zero that is sharp, or has little loss, is the plasmon at 16.04 eV.", "Up to 8 eV, the mean ε₂ of the transitions between bands has a local peak of 58 at 1.3 eV. For light polarised across c, the ε₂ of the transitions between bands is already over 1 at 0.3 eV, the lowest energy that is looked at, so no onset is given. A clear window, in which it stays under 1 just above the plasmon, is looked for only where the plasmon lies under 5 eV.", "At 633 nm, depending on the polarisation, it reflects 62% across c and 68% along c, a contrast of 6 points.", "The absorption of a small sphere of it in water has no strong, clear peak between 0.5 and 5 eV, but rises to 46 μm² per μm³ by 5 eV. The sphere's plasmon needs ε₁ near −3.5 and a small ε₂.", "From 0.48 eV to 1.33 eV, ε₁ is negative for one polarisation and positive for another, and that is the widest of several such stretches. But to count as hyperbolic it has to be larger in size than ε₂ in both, and no such range is 0.05 eV wide. Within that stretch it comes nearest at 0.93 eV, where ε is −34 + 38i across c and 42 + 47i along c."]}, "run_times": {"this_property": ["r²SCAN single point with independent-particle optics (8 atoms, 576 k-points, 72 bands, k·p interpolation between the k-points): 41 s on 4 vCPUs (AMD EPYC)."]}}